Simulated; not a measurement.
{"material": "HfO2 with Sn on 6.25% of the cation sites, as a (001) film at +2% biaxial strain", "wanted": "its permittivity, stiffness and piezoelectric constants", "series": ["HfO2 with 2 X on cation sites, in a cell of 32 formula units, as a (001) film at +2% strain: the element X changes", "Fluorite oxides with 2 Sn on cation sites, in a cell of 32 formula units, as a (001) film at +2% strain: the host changes", "HfO2 with 2 Sn on cation sites, in a cell of 32 formula units, as a (001) film: the strain changes"], "method": "Plane-wave PAW DFT in our DFT code, at 0 K, in a neutral periodic cell of 32 formula units, Hf30Sn2O64, with a smooth cutoff centred at 570 eV (510 in HSE06). Structures were searched with the learned potential PET-MAD, and relaxed on the forces of r²SCAN+rVV10. The cations are in one fixed quasi-random arrangement. The search for the tetragonal phase leans against forms in which Hf and Zr lose their eighth bond, so such a form can lie lower. The film is a bulk cell with no surfaces, whose plane is held at this strain from the same composition's stress-free polar phase (positive is tensile). It can stretch and shear out of that plane. The other phases are clamped to that plane, each in the lowest of the orientations that fit it best. One that wasn't found may last in an orientation that fits less well. Values in r²SCAN, PBEsol and LDA are each relaxed again in that functional, on its own lattice. Gaps are between the last filled and the first empty level on four k-points that include Γ, after a search for lower electronic states, and HSE06's are on the r²SCAN+rVV10 structures. Optical permittivities and Born charges are by perturbation theory, on k-points that our DFT code refines. The ions' harmonic response, the stiffness and the Berry phases are by finite differences on the k-point (¼, ¼, ¼).", "definitions": "Permittivities are relative and at fixed strain, stiffnesses are at fixed field, and piezoelectric constants are the proper ones. All are those of one domain, with no part from moving walls, hopping defects or a change of phase. Axes 1, 2 and 3 are x, y and z, which lie along or near each cell's a, b and c. In the polar phase a is the long axis, and c points along the polarisation as counted from the fluorite structure. The tetragonal phase has a cell like the fluorite's, and its fourfold axis is that of its largest shift, which is usually a. d33f is along the normal of the film, with the plane across it clamped. A mean is a third of the trace. Stiffnesses are the slopes of the stress in the strained state, and C13 is that of σ3. The effective polar frequency is that at which one vibration with all the Born charges' strength would give the ions' part of the permittivity. The shifts are means along axis 3, for a field or a strain along it, and linearity is tested only there. Coordinations are Hoppe's effective ones.", "known_errors": ["Mean errors of r²SCAN+rVV10 against measurements at room temperature, with marks that were set beforehand: monoclinic and polar fluorites' static permittivity, 17% on 4 values (mark 25%); bulk yttria-stabilised zirconia's static permittivity, 21% on 4 values (mark 20%) and 44% on 1 change with doping, which misses; doped tetragonal and cubic films' static permittivity, 41% on 6 values (mark 25%), which misses; yttria-stabilised zirconia's optical permittivity, 9% on 1 value (mark 10%).", "For HfO2 and its alloys alone, the sizes were off by these amounts: static permittivity −31 to +145% (8 values).", "For ZrO2 and its alloys alone, the sizes were off by these amounts: static permittivity −11 to +27% (6 values); optical permittivity +9% (1 value).", "Laboratories differ by up to about half on these permittivities. Stiffnesses, piezoelectric constants, strained films and uncompensated vacancies weren't checked against measurements.", "Against denser k-meshes, in one or two doped cells, the semilocal permittivities, stiffnesses and e33 moved by 0.2% at most, and the shears' e by under 2%, but the one k-point splits tetragonal HfO2's two equal principal values by up to 6%.", "In 16 polar cells VASP, along our DFT code's patterns of shifts, differed on average by 2.9% in the ions' part of ε33, 3.7% in e33 and 0.6% in C33.", "In 3 doped hafnias, the standard deviation between two or three quasi-random arrangements was 0 to 2% in the monoclinic phase's mean static permittivity, 1 to 5% in the polar one's, 18 to 39% in the tetragonal one's and 7 to 43% in e33.", "In 5 doped zirconias, the standard deviation between two or three quasi-random arrangements was 0 to 1% in the monoclinic phase's mean static permittivity, 1 to 10% in the polar one's, 2 to 7% in the tetragonal one's and 3 to 32% in e33."], "phases": {"polar orthorhombic (Pca2₁)": {"mean_static_permittivity": {"r²SCAN+rVV10": 23.2, "r²SCAN": 24.3, "PBEsol": 24.8, "LDA": 23.3}, "static_permittivity_normal_to_the_film": {"r²SCAN+rVV10": 24.2, "r²SCAN": 25.5, "PBEsol": 25.3, "LDA": 23.5}, "static_permittivity_11_22_33": {"r²SCAN+rVV10": [19.2, 26.3, 24.2], "r²SCAN": [19.3, 28.1, 25.5], "PBEsol": [20.6, 28.5, 25.3], "LDA": [19.9, 26.4, 23.5]}, "mean_optical_permittivity": {"r²SCAN+rVV10": 4.7, "r²SCAN": 4.67, "PBEsol": 5.12, "LDA": 5.15}, "e33_C_per_m2": {"r²SCAN+rVV10": -2.35, "r²SCAN": -2.37, "PBEsol": -2.27, "LDA": -2.32}, "e31_C_per_m2": {"r²SCAN+rVV10": -3.63, "r²SCAN": -4.19, "PBEsol": -3.54, "LDA": -2.97}, "e32_C_per_m2": {"r²SCAN+rVV10": -2.05, "r²SCAN": -2.16, "PBEsol": -2.01, "LDA": -1.87}, "e15_C_per_m2": {"r²SCAN+rVV10": -0.65, "r²SCAN": -0.78, "PBEsol": -0.65, "LDA": -0.53}, "e24_C_per_m2": {"r²SCAN+rVV10": 0.37, "r²SCAN": 0.32, "PBEsol": 0.41, "LDA": 0.45}, "d33f_pm_per_V": {"r²SCAN+rVV10": -6.56, "r²SCAN": -6.66, "PBEsol": -6.64, "LDA": -6.54}, "C11_C22_C33_GPa": {"r²SCAN+rVV10": [214, 375, 361], "r²SCAN": [160, 368, 358], "PBEsol": [211, 357, 344], "LDA": [275, 381, 357]}, "C23_C13_C12_GPa": {"r²SCAN+rVV10": [104, 47, 59], "r²SCAN": [102, 29, 41], "PBEsol": [103, 52, 61], "LDA": [112, 75, 88]}, "C44_C55_C66_GPa": {"r²SCAN+rVV10": [91, 68, 111], "r²SCAN": [89, 53, 102], "PBEsol": [84, 63, 104], "LDA": [90, 77, 118]}, "gap_eV": {"r²SCAN+rVV10": 4.44, "r²SCAN": 4.51, "PBEsol": 3.71, "LDA": 3.7, "HSE06": 5.55}, "lattice_constants_A": {"r²SCAN+rVV10": [5.34, 5.116, 4.997], "r²SCAN": [5.36, 5.128, 5.017], "PBEsol": [5.339, 5.117, 4.994], "LDA": [5.29, 5.077, 4.942]}, "what_explains_them_in_r²SCAN+rVV10": {"angles_deg": [90.3, 90.0, 90.0], "volume_per_cation_site_A3": 34.13, "density_g_per_cm3": 10.06, "by_element": {"Sn": {"coordination": 6.0, "bond_A": 2.099, "bader_charge_e": 2.58, "mean_born_charge_e": 4.48, "shift_against_O_pm_per_MV_per_cm": 0.9, "shift_against_O_pm_per_percent_of_strain": -2.14}, "Hf": {"coordination": 6.6, "bond_A": 2.14, "bader_charge_e": 2.74, "mean_born_charge_e": 5.19, "shift_against_O_pm_per_MV_per_cm": 0.82, "shift_against_O_pm_per_percent_of_strain": -1.47}, "O": {"coordination": 3.3, "bond_A": 2.138, "bader_charge_e": -1.36, "mean_born_charge_e": -2.57}}, "mean_stress_in_the_plane_GPa": 8.0, "anions'_mean_polar_shift_A": 0.25, "effective_polar_frequency_per_cm": 285, "ions'_part_of_the_permittivity_33": {"linear": 19.6, "between fields of ±1 MV/cm": 19.6}, "with_the_ions_clamped": {"e33_C_per_m2": 0.55, "C33_GPa": 435}, "ions'_part_of_e33_C_per_m2": {"linear": -2.9, "between strains of ±0.5%": -2.9}}}, "tetragonal (P4₂/nmc)": {"not_found": "It distorted past our own limits for counting it as that phase. It ended 0.48 Å rms from the pure tetragonal phase, with 0 atoms over 0.7 Å from its sites, and 17% of the way to the antipolar phase."}, "monoclinic (P2₁/c)": {"orientation": "It has its long axis (when stress-free) in the film's plane and its twofold axis in the film's plane.", "mean_static_permittivity": {"r²SCAN+rVV10": 17.3, "r²SCAN": 17.8, "PBEsol": 18.2, "LDA": 17.3}, "static_permittivity_normal_to_the_film": {"r²SCAN+rVV10": 19.8, "r²SCAN": 20.4, "PBEsol": 20.9, "LDA": 19.9}, "static_permittivity's_principal_values": {"r²SCAN+rVV10": [14.4, 17.6, 20.0], "r²SCAN": [14.7, 18.1, 20.5], "PBEsol": [15.2, 18.4, 21.0], "LDA": [14.5, 17.5, 19.9]}, "mean_optical_permittivity": {"r²SCAN+rVV10": 4.55, "r²SCAN": 4.53, "PBEsol": 4.94, "LDA": 4.96}, "gap_eV": {"r²SCAN+rVV10": 4.28, "r²SCAN": 4.3, "PBEsol": 3.59, "LDA": 3.61, "HSE06": 5.36}, "lattice_constants_A": {"r²SCAN+rVV10": [5.34, 5.116, 5.112], "r²SCAN": [5.36, 5.128, 5.125], "PBEsol": [5.339, 5.117, 5.114], "LDA": [5.29, 5.077, 5.071]}, "what_explains_them_in_r²SCAN+rVV10": {"angles_deg": [90.0, 99.3, 90.0], "volume_per_cation_site_A3": 34.45, "density_g_per_cm3": 9.967, "by_element": {"Sn": {"coordination": 6.3, "bond_A": 2.1, "bader_charge_e": 2.61, "mean_born_charge_e": 4.52, "shift_against_O_pm_per_MV_per_cm": 0.6}, "Hf": {"coordination": 6.7, "bond_A": 2.123, "bader_charge_e": 2.72, "mean_born_charge_e": 5.13, "shift_against_O_pm_per_MV_per_cm": 0.59}, "O": {"coordination": 3.4, "bond_A": 2.124, "bader_charge_e": -1.36, "mean_born_charge_e": -2.55}}, "mean_stress_in_the_plane_GPa": -0.1, "effective_polar_frequency_per_cm": 342, "ions'_part_of_the_permittivity_33": {"linear": 15.2, "between fields of ±1 MV/cm": 15.2}}}}, "changes": {"from": "HfO2 with Sn on 6.25% of the cation sites, as a (001) film at 0% biaxial strain", "the polar phase's static permittivity normal to the film": {"r²SCAN+rVV10": 2.4, "r²SCAN": 2.6, "PBEsol": 2.5, "LDA": 2.3, "methods_agree_on_the_sign": "yes"}, "the polar phase's e33, in C/m²": {"r²SCAN+rVV10": -0.74, "r²SCAN": -0.74, "PBEsol": -0.73, "LDA": -0.72, "methods_agree_on_the_sign": "yes"}, "the polar phase's d33 with its plane clamped, in pm/V": {"r²SCAN+rVV10": -2.53, "r²SCAN": -2.54, "PBEsol": -2.61, "LDA": -2.53, "methods_agree_on_the_sign": "yes"}}, "r²SCAN+rVV10_structure_of_the_polar_phase": {"cell_A": [[10.679, 0.0, 0.0], [0.0, 10.232, 0.0], [0.002, -0.06, 9.995]], "fractional_positions": {"Sn": "0.9759 0.9974 0.9930; 0.7728 0.4974 0.7420", "Hf": "0.9836 0.9921 0.5009; 0.0154 0.7599 0.7517; 0.0190 0.7584 0.2495; 0.9825 0.4918 0.0011; 0.9881 0.4940 0.4968; 0.0166 0.2588 0.7476; 0.0153 0.2554 0.2501; 0.7622 0.9926 0.7483; 0.7671 0.9929 0.2497; 0.7342 0.7542 0.9990; 0.7338 0.7597 0.4985; 0.7676 0.4921 0.2521; 0.7305 0.2600 0.9997; 0.7351 0.2582 0.5013; 0.4859 0.9913 0.0010; 0.4843 0.9925 0.5012; 0.5134 0.7549 0.7496; 0.5172 0.7560 0.2503; 0.4824 0.4904 0.0024; 0.4838 0.4934 0.5016; 0.5130 0.2568 0.7517; 0.5168 0.2573 0.2529; 0.2659 0.9927 0.7531; 0.2680 0.9912 0.2509; 0.2360 0.7555 0.0023; 0.2342 0.7584 0.5023; 0.2644 0.4932 0.7511; 0.2656 0.4903 0.2513; 0.2338 0.2545 0.0002; 0.2354 0.2562 0.4998", "O": "0.8592 0.8602 0.8743; 0.8866 0.8577 0.6249; 0.8624 0.8574 0.3739; 0.8948 0.8626 0.1242; 0.9318 0.5950 0.8235; 0.8191 0.5936 0.5662; 0.9350 0.5909 0.3209; 0.8179 0.5927 0.0752; 0.8550 0.3634 0.8740; 0.8906 0.3607 0.6236; 0.8638 0.3567 0.3750; 0.8878 0.3569 0.1244; 0.9299 0.0955 0.8181; 0.8168 0.0921 0.5723; 0.9330 0.0912 0.3238; 0.8159 0.0937 0.0721; 0.6101 0.8868 0.8752; 0.6358 0.8930 0.6249; 0.6127 0.8925 0.3752; 0.6426 0.8886 0.1255; 0.6812 0.6538 0.8210; 0.5679 0.6591 0.5714; 0.6831 0.6577 0.3222; 0.5679 0.6564 0.0721; 0.6009 0.3811 0.8845; 0.6407 0.3934 0.6338; 0.6134 0.3912 0.3812; 0.6378 0.3921 0.1305; 0.6795 0.1546 0.8239; 0.5681 0.1600 0.5722; 0.6839 0.1584 0.3235; 0.5683 0.1555 0.0769; 0.3603 0.8578 0.8769; 0.3870 0.8585 0.6271; 0.3630 0.8573 0.3770; 0.3942 0.8587 0.1265; 0.4306 0.5916 0.8247; 0.3185 0.5934 0.5746; 0.4333 0.5904 0.3229; 0.3167 0.5905 0.0755; 0.3560 0.3589 0.8765; 0.3887 0.3595 0.6269; 0.3629 0.3581 0.3772; 0.3879 0.3556 0.1271; 0.4314 0.0916 0.8249; 0.3182 0.0920 0.5749; 0.4335 0.0924 0.3250; 0.3179 0.0899 0.0725; 0.1089 0.8942 0.8841; 0.1370 0.8922 0.6310; 0.1125 0.8912 0.3806; 0.1492 0.8797 0.1352; 0.1807 0.6602 0.8224; 0.0681 0.6585 0.5745; 0.1826 0.6549 0.3269; 0.0683 0.6545 0.0730; 0.1084 0.3919 0.8754; 0.1396 0.3917 0.6247; 0.1135 0.3898 0.3750; 0.1376 0.3874 0.1258; 0.1811 0.1585 0.8213; 0.0678 0.1584 0.5711; 0.1830 0.1569 0.3224; 0.0678 0.1527 0.0725"}}, "run_times": ["one phase's search with PET-MAD, and its r²SCAN+rVV10 relaxations in our DFT code, 3 runs (96 atoms): 221 to 1,006 s each on 4 vCPUs (AMD EPYC).", "one phase's search with PET-MAD, and its r²SCAN+rVV10 relaxations in our DFT code, 3 runs (96 atoms): 183 to 696 s each on 8 vCPUs (AMD EPYC).", "one phase's r²SCAN+rVV10 relaxations in our DFT code as a clamped film, with starts and steps from PET-MAD, 3 runs (96 atoms): 258 to 318 s each on 8 vCPUs (AMD EPYC, Intel Xeon).", "r²SCAN+rVV10 relaxations and responses to fields and strains, for 2 phases, in our DFT code (96 atoms): 4,376 s on 16 vCPUs (Intel Xeon).", "the phases relaxed again in r²SCAN, in our DFT code, with steps from PET-MAD (96 atoms): 428 s on 8 vCPUs (Intel Xeon).", "r²SCAN relaxations and responses to fields and strains, for 2 phases, in our DFT code (96 atoms): 2,525 s on 16 vCPUs (AMD EPYC).", "the phases relaxed again in PBEsol, in our DFT code, with steps from PET-MAD (96 atoms): 178 s on 8 vCPUs (Intel Xeon).", "PBEsol relaxations and responses to fields and strains, for 2 phases, in our DFT code (96 atoms): 2,452 s on 16 vCPUs (Intel Xeon).", "the phases relaxed again in LDA, in our DFT code, with steps from PET-MAD (96 atoms): 409 s on 8 vCPUs (Intel Xeon).", "LDA relaxations and responses to fields and strains, for 2 phases, in our DFT code (96 atoms): 4,484 s on 16 vCPUs (Intel Xeon).", "HSE06 single points in our DFT code, with a search for lower electronic states (96 atoms): 23 s on one H100."]}